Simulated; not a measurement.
{"formula": "Co3PtTe8", "space_group": "C2/m", "property": "plasma frequency and Fermi velocity", "method": {"name": "r²SCAN+rVV10", "program": "The DFT code and BoltzTraP2 26.3.1", "known_error": "In our tests on 28 metals, its plasma frequencies missed the measured ones by 13% in the median and were mostly too high, most of all in the magnets Fe and FeSn, at 1.7 and 2.6 times the measured."}, "notes": ["BoltzTraP2 interpolated the bands from 4357 irreducible k-points. The sums over the Fermi surface are at 300 K, without spin–orbit coupling. The plasma frequency is Drude's, unscreened. All electrons are taken to have one mean free path λ, which isn't calculated. Correlations that make electrons heavier are left out."], "structure": {"cell": {"a": 10.89, "b": 7.677, "c": 8.583, "beta": 129.21}, "sites": [["Co", "2a", 0, 0, 0], ["Co", "4f", 0.25, 0.25, 0.5], ["Pt", "2b", 0, 0.5, 0], ["Te", "4i", 0.048, 0, 0.3342], ["Te", "4i", 0.4462, 0, 0.651], ["Te", "8j", 0.2085, 0.2391, 0.1733]], "relaxed_in": "r²SCAN+rVV10", "starting_structure": "a calculated one from the Alexandria database"}, "values": {"plasma_frequency_eV": 3.97, "rms_fermi_velocity_1e5_m_per_s": 5.71, "resistivity_times_mean_free_path_1e-16_ohm_m2": 19.8, "lowest_plasma_frequency_eV": 2.93, "highest_plasma_frequency_eV": 4.51, "resistivity_times_mean_free_path_along_best_axis_1e-16_ohm_m2": 15.6, "resistivity_times_mean_free_path_along_worst_axis_1e-16_ohm_m2": 34.5}, "ground_state": {"method": "r²SCAN+rVV10", "program": "dft", "energy_above_hull_meV_per_atom": 19, "magnetic_order": "none"}, "notes_on_the_results": {"notes": ["The plasma frequency is 4.51 eV at 5° from the normal to the ab plane, 4.28 along b and 2.93 at 5° from a, with a root mean square of 3.97. On their own k-mesh, these sums have 0.43 states per eV and atom at the Fermi level.", "The resistivity times λ is 15.6 × 10⁻¹⁶ Ω m² at 4° from the normal to the ab plane, 17.0 along b and 34.5 at 4° from a, with a harmonic mean of 19.8."]}, "run_times": {"this_property": ["r²SCAN+rVV10 single point with band energies, 13 runs (12 atoms, 150 k-points): from 17 s (bands at 76 k-points) to 63 s (bands at 1,089 k-points) on 16 vCPUs (AMD EPYC), summing to 9.2 min.", "BoltzTraP2, band interpolation and Boltzmann transport, 4 runs (12 atoms, 6 bands): from 4 s (76 irreducible k-points) to 13 s (1,539 irreducible k-points) on 4 vCPUs (AMD EPYC), summing to 27 s.", "BoltzTraP2, band interpolation and Boltzmann transport (12 atoms, 6 bands, 4,357 irreducible k-points): 54 s on 32 vCPUs (AMD EPYC).", "Together these used 3.0 vCPU-hours."]}}